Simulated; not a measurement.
{"material": "amorphous Ge₁₀Te₈₃S₇", "nominal_atomic_percent": {"Ge": 10.0, "S": 7.0, "Te": 83.0}, "how_its_cells_were_made": "A learned potential (a NEP) cooled 6 melts of about 100 atoms (starting temperature 1200 K) at 0.7 K/ps, under 0.3 GPa, and another, PET-MAD, annealed them. VASP, in r²SCAN+rVV10 without spin, then relaxed each glass's atoms and volume at 0 K. The melts were cooled under a load, which was chosen to bring six trial glasses near their measured densities. So fast a quench leaves more disorder than a real glass has, and the composition may really crystallise or unmix.", "cell": "Number 1 of 6. One cell's values scatter about the glass's.", "atoms_in_the_cell": {"Ge": 10, "S": 7, "Te": 83}, "structure": {"method": "A learned potential's quench, last relaxed in r²SCAN+rVV10 by our DFT code.", "cubic_cell_side_angstrom": 15.243, "positions_angstrom": {"Ge": [[11.12, 1.92, 8.35], [13.88, 11.89, 14.14], [3.38, 4.0, 2.3], [11.76, 2.3, 15.24], [12.25, 5.43, 1.27], [9.45, 3.04, 5.38], [11.86, 15.2, 13.18], [7.41, 2.96, 8.75], [11.9, 0.6, 5.22], [10.98, 6.16, 4.65]], "S": [[12.06, 2.2, 12.98], [10.58, 4.12, 0.51], [10.9, 3.66, 6.95], [12.65, 5.15, 3.48], [10.32, 1.55, 3.94], [11.13, 15.23, 7.24], [9.03, 4.92, 4.26]], "Te": [[14.62, 10.39, 3.24], [4.05, 5.95, 7.5], [2.71, 8.21, 2.12], [8.78, 8.47, 6.65], [5.96, 6.93, 14.05], [5.11, 4.59, 11.69], [4.97, 2.62, 9.76], [2.25, 8.1, 9.87], [3.34, 7.47, 4.81], [13.56, 11.78, 8.08], [1.31, 1.03, 4.44], [2.58, 1.73, 1.37], [13.38, 2.46, 9.53], [4.02, 0.16, 4.64], [3.61, 2.89, 14.09], [1.7, 4.92, 4.15], [7.94, 10.01, 9.55], [6.62, 1.68, 1.83], [4.96, 8.61, 9.49], [8.31, 7.46, 12.54], [4.36, 0.21, 11.99], [7.86, 5.5, 8.91], [1.96, 12.06, 8.9], [6.94, 13.37, 0.85], [9.64, 11.34, 13.63], [14.3, 14.47, 13.82], [2.92, 3.65, 6.29], [0.75, 11.37, 0.4], [11.8, 11.32, 0.34], [10.26, 8.25, 3.07], [0.76, 8.27, 14.55], [13.37, 14.33, 1.78], [8.66, 4.78, 11.89], [7.14, 11.56, 11.73], [8.28, 7.36, 1.19], [0.72, 2.8, 12.37], [4.57, 11.54, 9.35], [14.44, 6.45, 10.37], [15.14, 7.83, 2.19], [14.23, 5.64, 7.67], [7.85, 12.89, 6.95], [8.14, 13.96, 10.77], [5.6, 14.43, 8.4], [6.89, 10.1, 3.7], [11.22, 7.73, 10.38], [3.09, 5.46, 0.14], [10.07, 11.11, 6.33], [7.83, 10.7, 0.44], [13.1, 9.29, 5.38], [4.0, 12.45, 4.99], [3.66, 13.06, 13.33], [1.51, 11.97, 6.1], [7.25, 13.12, 4.26], [2.19, 9.55, 12.26], [1.64, 0.69, 10.8], [11.22, 13.79, 11.03], [4.22, 13.29, 0.77], [1.65, 5.19, 11.12], [7.25, 0.56, 12.8], [14.08, 2.19, 1.2], [11.93, 8.0, 0.71], [6.46, 2.99, 14.59], [13.89, 2.33, 5.38], [6.66, 5.91, 6.39], [13.56, 7.99, 13.27], [5.06, 9.72, 5.78], [9.28, 1.82, 10.21], [14.13, 13.3, 10.35], [10.86, 11.05, 8.99], [0.81, 13.71, 2.12], [7.35, 1.9, 6.37], [11.13, 7.17, 7.44], [4.74, 9.4, 13.66], [3.35, 0.32, 7.33], [14.94, 1.13, 7.65], [14.51, 4.79, 0.18], [5.84, 3.92, 3.23], [12.48, 13.51, 4.31], [10.36, 0.09, 0.11], [11.43, 5.21, 11.46], [13.93, 10.69, 11.81], [6.2, 7.31, 3.0], [0.03, 7.85, 6.42]]}}, "density": {"method": "The volume that VASP's r²SCAN+rVV10 gave after the learned potential's quench.", "known_error": "It was about 4% under the measured density in 32 chalcogenide glasses and films.", "g_per_cm3": 5.41}, "thermal_conductivity": {"method": "Calculated by the harmonic theory of Allen and Feldman, in r²SCAN+rVV10 without spin, by our plane-wave PAW DFT code. That relaxed the cell's atoms again at its volume, to 0.003 eV/Å, and found its force constants by perturbation theory, at 300 eV and Γ. They were interpolated to 4×4×4 wavevectors. The long-ranged forces of the Born charges are left out in this cell, where the filled and empty levels at that k-point, which may be a defect's, lie within 0.5 eV, and the levels there are smeared by 0.05 eV. A mode's diffusivity sums its couplings to the others by the heat flux, and we gave that sum's delta function a Gaussian's standard deviation of 0.27 meV, which is four spacings of the lower half of the modes. The modes have Bose–Einstein statistics, and the structure is frozen at every temperature. Anharmonicity, the long free paths of sound waves, any electrons' heat and a film's interfaces are left out.", "known_error": "It usually reads low, and it failed its check on changes. For about 35 chalcogenide glasses and films at room temperature, it gave a median of about 0.75 of the measured value, and 0.6 to 1.15 for eight in ten. Most bulk selenides read about 0.7, as did Ge₂Sb₂Te₅, the best-measured film, while one laboratory's films and two Te-rich glasses mostly read high. It followed the changes among bulk Ge–Ga–Se glasses, but among like tellurides it did worse than assuming none. Other temperatures are unchecked, and many such glasses soften or crystallise below 600 K.", "cautions": ["Some of these results are doubtful; see the notes after them."], "at_300_k_w_per_m_k": 0.13, "along_x_y_and_z_at_300_k_w_per_m_k": [0.125, 0.139, 0.127], "by_temperature_w_per_m_k": {"100 K": 0.124, "150 K": 0.128, "200 K": 0.129, "250 K": 0.13, "300 K": 0.13, "400 K": 0.131, "500 K": 0.131, "600 K": 0.131}, "notes_on_the_results": {"cautions": ["In this cell, some interpolated modes away from Γ are imaginary, and are left out."]}}, "run_times": ["r²SCAN+rVV10 relaxation, perturbation theory and Allen–Feldman sums in our DFT code (100 atoms): 3,154 s on 16 vCPUs (AMD EPYC)."]}